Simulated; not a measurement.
{"material": "amorphous Zr₆₀Ta₃₄Si₆", "nominal_atomic_percent": {"Si": 6.0, "Ta": 34.0, "Zr": 60.0}, "how_its_cells_were_made": "The learned potential PET-MAD-S 1.6 cooled 6 melts of about 100 atoms (starting temperature 2500 to 2900 K) at 28 to 32 K/ps, with its pressure corrected to DFT's, to 45% of their starting temperature, and then to 300 K in a few ps. VASP, in r²SCAN at one k-point, without spin, then relaxed each glass's atoms and volume at 0 K. So fast a quench leaves more disorder than a real glass has, and the composition may really crystallise or unmix.", "cell": "Number 3 of 6. One cell's values scatter about the glass's.", "atoms_in_the_cell": {"Si": 6, "Ta": 34, "Zr": 60}, "structure": {"method": "A learned potential's quench, relaxed in r²SCAN by VASP.", "cubic_cell_side_angstrom": 12.824, "positions_angstrom": {"Si": [[0.29, 1.77, 8.93], [6.54, 11.13, 7.15], [9.0, 7.56, 7.36], [6.89, 6.72, 6.15], [4.84, 2.92, 11.54], [2.84, 12.65, 6.53]], "Ta": [[5.31, 7.64, 3.3], [3.55, 7.78, 8.91], [3.53, 2.18, 5.5], [6.18, 11.34, 12.4], [6.94, 1.01, 10.5], [5.56, 8.44, 11.32], [6.54, 11.02, 9.73], [4.43, 6.93, 0.75], [6.22, 9.24, 1.31], [0.66, 0.02, 1.42], [10.0, 9.5, 5.57], [4.92, 0.21, 8.15], [7.21, 3.88, 11.45], [8.98, 7.11, 4.56], [11.02, 2.91, 7.72], [10.37, 5.67, 8.91], [0.43, 2.67, 0.32], [0.6, 7.93, 1.13], [7.13, 6.55, 12.31], [2.88, 5.24, 8.19], [7.64, 6.77, 2.17], [0.46, 4.18, 7.84], [5.64, 2.85, 8.99], [8.94, 10.36, 8.02], [5.31, 12.58, 5.37], [1.07, 0.82, 11.29], [1.18, 10.36, 2.54], [5.43, 4.43, 0.95], [12.49, 5.66, 12.31], [8.79, 11.73, 11.06], [1.29, 9.28, 9.22], [3.43, 9.29, 1.07], [9.66, 5.55, 11.57], [1.86, 4.58, 5.57]], "Zr": [[2.08, 3.65, 10.82], [0.51, 1.21, 6.12], [11.37, 10.29, 1.19], [6.84, 9.33, 5.2], [2.29, 7.57, 3.42], [8.69, 9.25, 12.73], [4.23, 7.28, 5.91], [12.12, 8.59, 3.91], [0.12, 5.56, 3.16], [8.67, 12.12, 1.27], [11.47, 10.7, 10.08], [10.7, 0.62, 9.56], [11.73, 11.79, 3.98], [6.29, 8.53, 8.26], [11.58, 8.69, 7.88], [11.12, 3.99, 1.2], [6.61, 2.22, 6.01], [8.67, 3.22, 9.18], [3.79, 10.01, 4.1], [10.42, 7.0, 1.41], [9.22, 1.88, 12.3], [2.84, 2.26, 8.19], [8.16, 4.01, 1.26], [3.87, 10.25, 7.4], [7.3, 5.9, 9.28], [6.67, 4.73, 4.06], [9.8, 1.57, 5.67], [3.45, 12.06, 0.83], [11.06, 1.48, 2.6], [3.69, 10.33, 10.59], [2.64, 12.69, 3.81], [11.91, 3.51, 5.01], [11.72, 8.19, 11.46], [3.74, 4.95, 3.48], [8.46, 11.99, 5.06], [8.0, 0.44, 7.97], [1.05, 10.63, 12.19], [1.37, 7.41, 6.6], [11.38, 6.22, 6.21], [8.82, 9.53, 2.91], [3.98, 0.49, 10.88], [1.02, 10.51, 5.93], [4.6, 5.57, 10.8], [2.24, 7.62, 11.54], [6.02, 11.86, 2.71], [11.23, 11.84, 7.04], [9.65, 4.64, 3.67], [11.37, 0.19, 12.48], [1.4, 12.09, 8.8], [8.83, 8.33, 10.03], [5.24, 4.64, 6.78], [5.01, 2.09, 3.21], [7.98, 1.64, 3.24], [1.47, 2.66, 3.24], [8.69, 4.68, 6.53], [6.27, 1.38, 0.53], [11.66, 3.37, 10.65], [0.44, 6.46, 9.49], [2.19, 5.12, 0.82], [3.15, 2.18, 0.73]]}}, "density": {"method": "The volume that VASP's r²SCAN gave after the learned potential's quench.", "known_error": "Against 31 measured amorphous metals it was 3% high on average, and its root-mean-square error in a change was 9%.", "g_per_cm3": 9.29}, "resistivity": {"method": "Calculated by the Kubo–Greenwood formula, in r²SCAN without spin, by our plane-wave PAW DFT code, at 500 eV on a shifted 3×3×3 mesh. The formula's delta function is broadened to a half-width of 0.1 eV at 1/e of its height. The conductivity is averaged over the axes. The structure is VASP's relaxed one, with no thermal motion, so the temperature enters only by the Fermi function. Spin–orbit coupling, localisation beyond the cell, and a real sample's impurities, voids and surfaces are left out.", "known_error": "It narrowly missed our bar on 93 measured amorphous metals with under 40% of Mn, Fe and Co. It was about 10% low on average, and the root-mean-square error of the logarithm was 26% (32% among films), against 53% for one constant. By a split made afterwards, the 71 that are based on transition metals give 21% against 28%, with 83% of clearly different pairs in the right order, where our bar is 85%. All ten that measure over 300 µΩ cm came out at 0.4 to 0.7 of that. Only one of the 93 held nitrogen, and none was a boride or phosphide of an early transition metal.", "cautions": ["Some of these results are doubtful; see the notes after them."], "at_300_k_microohm_cm": 153.0, "at_other_broadenings_microohm_cm": {"0.05 eV": 164.0, "0.2 eV": 147.0, "0.4 eV": 142.0}, "notes_on_the_results": {"cautions": ["In this cell, the program found no broadening at which the conductivity is level at 300 K.", "Among the checked alloys that were calculated at 100 to 200 µΩ cm, one constant did as well as this method (22%), so a small difference from another such alloy may not be real."]}}, "density_of_states": {"method": "Our sums over the same levels, in r²SCAN without spin, by our plane-wave PAW DFT code, each broadened by exp(−x²/s²) with s = 0.15 eV, and counting both spins.", "known_error": "It wasn't checked against measurements. A measured Sommerfeld coefficient is larger than the bare one, by the electrons' coupling to vibrations and spins.", "at_the_fermi_level_per_ev_and_atom": 1.0}, "run_times": ["r²SCAN ground state and Kubo–Greenwood sums in our DFT code (100 atoms): 387 s on 16 vCPUs (AMD EPYC)."]}